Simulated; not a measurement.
{"formula": "Sn2S3", "space_group": "Pnma", "property": "relaxed structure and ground state", "method": {"name": "vdW-DF-cx", "program": "VASP 6.6.1", "in_general": "The crystal is relaxed with density functional theory in VASP, a plane-wave PAW code, using vdW-DF-cx, a nonlocal van der Waals functional, with spin. DFT starts from a learned potential's guess (PET-MAD or PET-OMat) where that lies near the starting structure, and from the starting structure too where the guess goes far. A few collinear magnetic orders are tried wherever a moment survives, and the relaxation keeps the starting symmetry unless such an order lowers it. All this is at 0 K, for perfectly ordered crystals, without zero-point energy, spin–orbit coupling or a Hubbard U. VASP gives the energies, forces and stresses, and our own optimiser moves the atoms and the cell, with the stress corrected for the finite cutoff."}, "values": {"volume_Å3_per_atom": 22.94, "density_g_per_cm3": 4.83, "formation_energy_eV_per_atom": -0.479, "band_gap_eV": 0.42, "least_direct_gap_eV": 0.49, "magnetic_order": "none"}, "structure": {"cell": {"a": 8.748, "b": 3.78, "c": 13.875}, "sites": [["Sn", "4c", 0.0037, 0.25, 0.1692], ["Sn", "4c", 0.1675, 0.25, 0.5526], ["S", "4c", 0.0193, 0.25, 0.3911], ["S", "4c", 0.1557, 0.25, 0.993], ["S", "4c", 0.2931, 0.25, 0.7152]], "relaxed_in": "vdW-DF-cx", "starting_structure": "a measured one from the Crystallography Open Database", "before_relaxation": {"space_group": "Pnma", "cell": {"a": 8.878, "b": 3.751, "c": 14.02}, "sites": [["Sn", "4c", 0.0149, 0.25, 0.1694], ["Sn", "4c", 0.1649, 0.25, 0.552], ["S", "4c", 0.0195, 0.25, 0.3936], ["S", "4c", 0.1612, 0.25, 0.9952], ["S", "4c", 0.2863, 0.25, 0.7125]]}}, "measured": ["Measured at an unlisted temperature: a = 8.878 Å, b = 3.751 Å and c = 14.020 Å (Kniep et al., Acta Crystallographica B, 1982; COD 9011236). The relaxed volume is 1.7% smaller. In the measured cell, the relaxed fractional coordinates put every atom within 0.10 Å of its measured place."], "notes_on_the_results": {"notes": ["Relaxed Sn₂S₃: space group Pnma, 20 atoms in the primitive cell, 22.94 Å³ per atom, 4.83 g/cm³", "Neighbours: Sn1 has 6 S at 2.67 to 3.25 Å [2 more S at 3.59 Å]. Sn2 has 6 S at 2.51 to 2.62 Å [SnS₆ octahedron, angles 87 to 94°]. S1 has 4 Sn (1 at 2.59, 2 at 2.62 and 1 at 3.08 Å). S2 has 5 Sn (2 at 2.58, 1 at 2.78 and 2 at 3.25 Å). S3 has 3 Sn (1 at 2.51 and 2 at 2.67 Å). The shortest Sn–Sn distance is 3.78 Å.", "The strongest bonds, judged by their lengths, form chains, and the shortest contact between those is Sn–S at 3.08 Å.", "Formation energy: −0.479 eV per atom, from white Sn (space group I4_1/amd; vdW-DF-cx puts this form 56 meV per atom lower than grey Sn) and orthorhombic S₈ (space group Fddd).", "Magnetism: no moments survive from a start with parallel spins.", "Band gap (vdW-DF-cx): 0.42 eV, indirect, from a point near k = (0.13, 0.02, 0.02) to the zone-boundary point k = (0, 0.5, 0.5). The least direct gap is 0.49 eV, at a point near k = (0.01, 0, 0.4). Here k is in the reciprocal axes of the conventional cell."]}, "run_times": {"this_calculation": ["VASP, vdW-DF-cx single point (20 atoms, 12 k-points, spin-polarised, light settings): 79 s on 32 vCPUs (AMD EPYC).", "The learned potential PET-OMat, finite-difference Hessian to precondition DFT's relaxation, 2 runs (20 atoms): 9 to 11 s each on 4 vCPUs (Intel Xeon).", "VASP, vdW-DF-cx relaxation, 2 runs (20 atoms): 4.1 min (48 k-points, 4 steps) and 16 min (20 k-points, 8 steps) on 32 vCPUs (AMD EPYC).", "VASP, vdW-DF-cx single point with band energies (20 atoms, 48 k-points, bands at 163 k-points): 23 min on 32 vCPUs (AMD EPYC).", "Together these used 24 vCPU-hours."]}}